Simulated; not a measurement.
{"formula": "Ti6ZnIn", "space_group": "P4/mmm", "property": "Bader charges", "method": {"name": "r²SCAN, with Bader's analysis of the density", "program": "our DFT code", "known_error": "In our tests on over 100 crystals, our DFT code's and VASP's mean charges of an element differed by 0.01 e in the median, and by about 0.3 e at most, in perchlorates, where our DFT code's match a calculation with all the electrons."}, "notes": ["Sites are numbered by element in the order of the structure's list, and are given only where an element's atoms differ by 0.05 e or more.", "A Bader charge is not an oxidation state: in a salt it's usually smaller, and in an alloy it also counts how the atoms share the space.", "Our own script averages the atoms' charges, and gives any maximum of the density on a bond between two like atoms of a non-metal or metalloid to those atoms.", "Electrons between the atoms, as in an electride, count as an atom's unless the density has a maximum there.", "The remaining notes are on the crystal's structure and ground state.", "r²SCAN can give a metal moments that are too large, or that the real one lacks, and can choose the wrong order."], "caution": "The crystal's structure or ground state is in some doubt; see the notes after the results.", "values": {"mean_charges_e": {"Ti": 0.53, "Zn": -1.54, "In": -1.65}, "charges_of_unlike_sites_e": {"Ti1": 0.42, "Ti2": 0.63, "Ti3": 0.54}, "mean_basin_volumes_Å3": {"Ti": 14.7, "Zn": 21.8, "In": 26.8}}, "structure": {"cell": {"a": 4.115, "c": 8.097}, "sites": [["Ti", "1a", 0, 0, 0], ["Ti", "1b", 0, 0, 0.5], ["Ti", "4i", 0, 0.5, 0.2405], ["Zn", "1c", 0.5, 0.5, 0], ["In", "1d", 0.5, 0.5, 0.5]], "relaxed_in": "r²SCAN", "starting_structure": "a calculated one from the Alexandria database"}, "ground_state": {"method": "r²SCAN", "program": "our DFT code", "energy_above_hull_meV_per_atom": 24, "magnetic_order": "antiferromagnetic", "kind_of_order_is_decided_in_this_method": false}, "notes_on_the_results": {"notes": ["The remaining notes are on the crystal's structure and ground state.", "The magnetic order is undecided, since the lowest states are too close to rank with confidence.", "Against the structure on which the magnetic orders were first compared, the lowest one's relaxation strains the crystal by up to 1.9%."]}, "run_times": {"this_property": ["Our DFT code, r²SCAN single point with Bader charges (8 atoms, 648 k-points, spin-polarised): 3.4 min on 4 vCPUs (Intel Xeon)."]}}